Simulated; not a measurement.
{"formula": "La2PtAuAl6", "space_group": "P4mm", "property": "phonon-limited electrical resistivity", "method": {"name": "Harmonic phonons and their coupling to the electrons by linear response in PBEsol, with spin–orbit coupling, and then the Boltzmann equation, whose result our own script scales to the converged plasma energy", "program": "dft", "known_error": "In our tests on 16 heavy metals it gave 0.6 to 1.3 times the measured resistivities, and typically 0.85 times."}, "notes": ["The mesh of phonons stands for a supercell 12 Å wide. The electrons' smearing of 0.4 eV, with which the phonons were calculated, can hide a weak charge-density wave. For the sums over the Fermi surface, the phonons and their coupling were interpolated onto a much denser mesh.", "The resistivity that is given without an axis is the inverse of the conductivity's mean over directions, the mean free path is a mean too, and the plasma energy a root mean square.", "In our tests on 19 superconductors, which were without spin–orbit coupling, λ in PBEsol missed the value inferred from experiment by a factor of 1.4 on average.", "It's in PBEsol since we don't run r²SCAN's linear response with spin–orbit coupling."], "caution": "Some of these results are doubtful; see the notes after them.", "values": {"resistivity_300K_microohm_cm": 30, "resistivity_by_axis_300K_microohm_cm": {"a": 26, "c": 41}, "resistivity_rise_300K_percent_per_K": 0.37, "resistivity_77K_microohm_cm": 4.7, "resistivity_of_8nm_wire_along_best_of_three_axes_300K_microohm_cm": 48, "current_weighted_mean_free_path_300K_nm": 7.6, "drude_lifetime_300K_fs": 12, "electronic_thermal_conductivity_by_wiedemann_franz_300K_W_per_m_K": 25, "plasma_energy_eV": 3.7, "plasma_energy_by_axis_eV": {"a": 3.9, "c": 3.2}, "root_mean_square_fermi_speed_1e6_m_per_s": 0.49, "states_of_both_spins_at_fermi_level_per_eV_per_atom": 0.44, "electron_phonon_coupling_lambda": 0.37, "transport_electron_phonon_coupling": 0.36, "phonon_energy_below_which_half_of_the_transport_coupling_lies_meV": 13, "phonon_energy_below_which_half_of_the_resistivity_at_77K_lies_meV": 11}, "structure": {"cell": {"a": 4.364, "c": 10.838}, "sites": [["La", "1a", 0, 0, 0], ["La", "1b", 0.5, 0.5, 0.492], ["Pt", "1a", 0, 0, 0.3524], ["Au", "1b", 0.5, 0.5, 0.8563], ["Al", "1a", 0, 0, 0.5797], ["Al", "1b", 0.5, 0.5, 0.0887], ["Al", "2c", 0.5, 0, 0.2406], ["Al", "2c", 0.5, 0, 0.7334]], "relaxed_in": "r²SCAN", "starting_structure": "a guess, made by putting other elements into another crystal's structure, and relaxing or resizing it with learned potentials"}, "ground_state": {"method": "r²SCAN", "program": "dft", "energy_above_hull_meV_per_atom": 0, "magnetic_order": "none"}, "notes_on_the_results": {"notes": ["The values aren't for the structure given, but for the one to which it relaxes again in PBEsol without spin–orbit coupling, where its volume is 1.9% smaller.", "The density of states is averaged over much less than 0.1 eV, and a mean over that range differs from it.", "In μΩ cm, the resistivity is 1207 times the transport coupling, λ_tr, over the square of the plasma energy in eV, times 0.95 for how fully 300 K excites the phonons, and times 0.96 for the rest: the current favours the states that scatter least, and the bands change within kT of the Fermi level. The rise with temperature and the value at 77 K are by Ziman's formula, which at 77 K lay 10 to 80% above the full Boltzmann equation in our tests.", "The wire is a square one along a, the best of three directions at right angles, whose walls scatter every electron diffusely. Wires in other directions may differ: in our two tests on cubic metals, they gave up to 7% more in NiAl, and about twice as much in ReO₃.", "The mean free path isn't scaled to the converged plasma energy, and its convergence with the mesh for the Fermi surface wasn't checked. With an eighth of the points on the mesh for the Fermi surface, the resistivity comes out within 1%, and the wire's differs by under 1%. The full mesh's density of states is within 3% of the converged one. The phonons' own mesh wasn't refined. At q = (0, 0, 0.5), q = (0.5, 0, 0.5) and q = (0.5, 0.5, 0.5) in the reciprocal axes of the cell that is given, where a distortion would double the primitive cell, the phonons are merely interpolated, so an instability there could be missed."]}, "run_times": {"this_property": ["PBEsol single point, 2 runs (10 atoms): 10 s (432 k-points) and 13 s (64 k-points) on 4 vCPUs (Intel Xeon).", "PBEsol relaxation (10 atoms, 196 k-points, 6 steps): 13 s on 4 vCPUs (Intel Xeon).", "PBEsol+SOC DFPT electron–phonon coupling with its ground state, Boltzmann resistivity and Eliashberg equations (10 atoms, 216 k-points, 8-point q-mesh, 4,096-point fine k- and q-mesh): 1.8 h on 60 vCPUs (Intel Xeon).", "Together these used 109 vCPU-hours."]}}